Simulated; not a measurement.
{"formula": "C7H7BrOS", "space_group": "P2_12_12_1", "property": "relaxed structure and formation energy", "method": {"name": "r²SCAN+rVV10", "program": "dft", "known_error": "On molecular and organic crystals with hydrogen in our tests, none with a Hubbard U, it put 14 formation energies 0.1 eV per atom below their measured enthalpies, and made volumes 5% too small, on average. Its competing phases and elements may have used any of our builds. Put on one zero, their energies agreed within 0.13 meV per atom in nine of ten, but about one magnetic run in fifty ended in another state."}, "notes": ["The hull is built from a list of measured and predicted phases of these elements, in the same method. Most of those were relaxed by a learned potential and then loosely by DFT, which in a few left the potential's cell as it was.", "The formation energy leaves out zero-point energy, which matters with so much hydrogen.", "The cohesive energy is relative to free atoms, and not to free molecules.", "An organic compound can lie far above the hull and still keep, since its bonds change only over high barriers.", "The groups are judged by their atoms' distances, and leave out bonds to metals.", "A label such as C1 counts that element's sites, in the structure's order.", "The formation energy is relative to graphite, H₂ molecules, O₂ molecules, orthorhombic S₈ and solid Br₂.", "Our list of phases has no other structure of this formula, so none was compared.", "In a crystal of molecules, the gap in r²SCAN+rVV10 was typically 35 to 45% narrower than by G₀W₀ in our tests."], "structure": {"cell": {"a": 8.505, "b": 9.396, "c": 9.982}, "sites": [["C", "4a", 0.0238, 0.1309, 0.4928], ["C", "4a", 0.0403, 0.1437, 0.3552], ["C", "4a", 0.0687, 0.2437, 0.5745], ["C", "4a", 0.1023, 0.2684, 0.3023], ["C", "4a", 0.1275, 0.3693, 0.5214], ["C", "4a", 0.1465, 0.3819, 0.3831], ["C", "4a", 0.1897, 0.0931, 0.7785], ["H", "4a", 0.0235, 0.5337, 0.9644], ["H", "4a", 0.0052, 0.0576, 0.2898], ["H", "4a", 0.161, 0.4558, 0.5874], ["H", "4a", 0.1551, -0.0018, 0.723], ["H", "4a", 0.198, 0.4776, 0.3411], ["H", "4a", 0.192, 0.0708, 0.8857], ["H", "4a", 0.1976, 0.8652, 0.2444], ["O", "4a", 0.1054, 0.3628, 0.8127], ["S", "4a", 0.0425, 0.2281, 0.7519], ["Br", "4a", 0.1222, 0.2834, 0.1129]], "relaxed_in": "r²SCAN+rVV10", "before_relaxation": {"source": "a measured one from the Crystallography Open Database", "space_group": "P2_12_12_1", "cell": {"a": 8.94, "b": 9.492, "c": 10.089}, "sites": [["C", "4a", 0.0267, 0.1364, 0.4953], ["C", "4a", 0.0439, 0.1492, 0.3606], ["C", "4a", 0.0714, 0.2459, 0.5772], ["C", "4a", 0.1049, 0.2715, 0.3084], ["C", "4a", 0.1313, 0.3687, 0.5244], ["C", "4a", 0.1496, 0.382, 0.3892], ["C", "4a", 0.19, 0.102, 0.7807], ["H", "4a", 0.012, 0.552, 0.964], ["H", "4a", 0.022, 0.074, 0.302], ["H", "4a", 0.146, 0.44, 0.569], ["H", "4a", 0.156, 0.013, 0.719], ["H", "4a", 0.177, 0.457, 0.355], ["H", "4a", 0.187, 0.088, 0.86], ["H", "4a", 0.213, 0.858, 0.243], ["O", "4a", 0.1016, 0.3652, 0.8124], ["S", "4a", 0.0474, 0.2304, 0.7527], ["Br", "4a", 0.126, 0.2873, 0.1222]]}}, "values": {"formation_energy_eV_per_atom": -0.085, "energy_above_hull_meV_per_atom": 234, "cohesive_energy_eV_per_atom": 4.66, "band_gap_eV": 3.66, "gap_is_direct": false, "least_direct_gap_eV": 3.73, "density_g_per_cm3": 1.82, "volume_Å3_per_atom": 11.73, "magnetic_order": "none", "covalent_groups_of_non_metals_per_formula_unit": {"C7H7BrOS": 1}, "dimensions_of_bonding": 0, "is_polar": false, "nearest_neighbours_Å": {"C–H": 1.08, "C–C": 1.39, "O–S": 1.5, "C–Br": 1.9}, "neighbours": {"C1, C2, C5 and C6": "1 H at 1.08 to 1.09 Å and 2 C at 1.39 Å (C–C–C 119°)", "C3": "2 C at 1.39 Å (122° apart) and 1 S at 1.79 Å", "C4": "2 C at 1.39 Å (122° apart) and 1 Br at 1.90 Å", "C7": "3 H at 1.09 Å and 1 S at 1.80 Å", "H1, H2, H3, H4, H5, H6 and H7": "1 C at 1.08 to 1.09 Å", "O": "1 S at 1.50 Å", "S": "1 O at 1.50 Å and 2 C at 1.79 and 1.80 Å", "Br": "1 C at 1.90 Å"}, "lowest_mixture_of_other_formulas": [{"formula": "C", "share_of_atoms": 0.353}, {"formula": "CH4", "space_group": "I-43m", "share_of_atoms": 0.294, "formation_energy_eV_per_atom": -0.258, "structure_is_from": "the Materials Project"}, {"formula": "(H3O)Br", "space_group": "R3m", "share_of_atoms": 0.294, "formation_energy_eV_per_atom": -0.827, "structure_is_from": "the Materials Project"}, {"formula": "S", "share_of_atoms": 0.059}], "energy_above_that_mixture_meV_per_atom": 234}, "measured": ["Measured at an unlisted temperature: a = 8.940 Å, b = 9.492 Å and c = 10.089 Å (Naso et al., New Journal of Chemistry, 2006; COD 7052345). The relaxed volume is 6.8% smaller. In the measured cell, the relaxed fractional coordinates put every atom but H within 0.11 Å of its measured place, and every H within 0.31 Å. A measured place of H is often rough, above all where it was found with X-rays, which hardly see H and put it too near the atom that it is bonded to."], "notes_on_the_results": {"notes": ["DFT reaches this structure both by itself and after a learned potential has taken the relaxation's first steps. No distortion of lower symmetry was looked for, except any that an order of spins or orbitals brings, so the crystal may be unstable against one.", "Its volume ends 7% smaller than in the measured structure from which it began. The calculation leaves out thermal and zero-point expansion.", "The strongest bonds, judged by their lengths, form separate C₇H₇OSBr groups, and the shortest contact between those is H–O at 2.26 Å. Between atoms other than H it is O–Br at 3.09 Å.", "No moments survive from a start with parallel spins.", "The band gap is indirect, from the zone-boundary point k = (0.5, 0, 0.5) to a point near k = (0.1, 0, 0). The least direct gap lies at a point near k = (0.18, 0, 0). Here k is in the reciprocal axes of the conventional cell."]}, "run_times": {"relaxation_and_ground_state": ["The learned potential PET-MAD, first guess at the structure, which DFT may not use (68 atoms): 37 s on 4 vCPUs (AMD EPYC).", "r²SCAN+rVV10 single point, 2 runs (68 atoms, 3×3×3 k-mesh, spin-polarised): 25 to 41 s each on 16 vCPUs.", "r²SCAN+rVV10 relaxation, 5 runs (68 atoms): from 13 s (8 k-points, 5 steps) to 1.9 min (3×3×3 k-mesh, 15 steps) on 16 vCPUs, summing to 3.3 min.", "r²SCAN+rVV10 single point with band energies, 3 runs (68 atoms, 3×3×3 k-mesh): from 11 s (bands at 7 k-points) to 53 s (bands at 48 k-points) on 16 vCPUs, summing to 91 s.", "Together these used 97 vCPU-minutes."]}}